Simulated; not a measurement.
{"formula": "TiIn", "space_group": "P4/mmm", "property": "magnetic moments under pressure", "method": {"name": "r²SCAN, from cells of slightly less and more volume with the shape and atoms relaxed, at 0 K", "program": "dft", "known_error": "In our tests of r²SCAN on three strongly magnetic metals, the net moment's fall with pressure was within 12% of the measured one in two of them, but three times too small in YFe₂, and in 29 crystals whose d ln m/d ln V was 1 or more, another meta-GGA found no magnetic order in half, and typically differed by a factor of two in the rest."}, "caution": "The crystal's structure or ground state is in some doubt; see the notes after the results.", "values": {"log_moment_slope_with_log_volume": 1.92, "hydrostatic_bulk_modulus_GPa": 93.3}, "structure": {"cell": {"a": 2.981, "c": 4.355}, "sites": [["Ti", "1a", 0, 0, 0], ["In", "1d", 0.5, 0.5, 0.5]], "relaxed_in": "r²SCAN", "starting_structure": "a calculated one from the Materials Project"}, "ground_state": {"method": "r²SCAN", "program": "dft", "energy_above_hull_meV_per_atom": 0, "magnetic_order": "antiferromagnetic"}, "notes_on_the_results": {"notes": ["With 2% less and more volume (steps of 0.02 in ln V), and the shape and atoms relaxed, in the same magnetic order, the pressure changes by +1.95 and −1.78 GPa, which is a bulk modulus of 93.3 GPa. Each 1% of volume changes a by 0.30% and c by 0.40%.", "The integral of the spin density's size, which is 0.67 μB per atom, changes by −3.89% when squeezed and by +3.80% when stretched, so d ln m/d ln V is 1.92.", "The remaining notes are on the crystal's structure and ground state.", "Only some starts reach its moments, and DFT often gives such a metal moments that the real one lacks, so this one's may not be real.", "In its magnetic order, a distortion strains the crystal by up to 0.5%, which is averaged out in the structure that is given."]}, "run_times": {"this_property": ["r²SCAN relaxation in a fixed cell, 10 runs (4 atoms, 2,640 k-points, spin-polarised, 1 step): 14 to 18 s each on 16 vCPUs (AMD EPYC), summing to 2.6 min."]}}